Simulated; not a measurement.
{"material": "amorphous Nb₅₅Ga₄₅ oxide", "nominal_atomic_percent": {"Ga": 14.75, "Nb": 18.03, "O": 67.21}, "how_its_cells_were_made": "The learned potential PET-MAD-S 1.6 cooled 6 melts of about 98 atoms (starting temperature 3300 to 3900 K) at 73 to 87 K/ps, with its pressure corrected to DFT's, to 45% of their starting temperature, and then to 300 K in a few ps. VASP, in r²SCAN+rVV10 without spin, then relaxed each glass's atoms and volume at 0 K. Springs kept the hot anions from pairing. So fast a quench leaves more disorder than a real glass has, and the composition may really crystallise or unmix.", "cell": "Number 5 of 6. One cell's values scatter about the glass's.", "atoms_in_the_cell": {"Ga": 14, "Nb": 18, "O": 66}, "structure": {"method": "A learned potential's quench, last relaxed in r²SCAN+rVV10 by our DFT code.", "cubic_cell_side_angstrom": 11.461, "positions_angstrom": {"Ga": [[4.89, 6.62, 7.43], [1.54, 10.49, 2.81], [4.95, 9.93, 10.97], [7.41, 7.92, 0.62], [3.23, 3.14, 2.34], [6.59, 4.16, 6.26], [6.1, 3.74, 3.26], [6.05, 0.67, 4.28], [0.56, 5.98, 10.93], [10.29, 8.94, 11.06], [5.99, 1.2, 1.37], [10.71, 1.59, 7.63], [2.1, 0.61, 8.28], [3.88, 1.49, 11.04]], "Nb": [[7.83, 4.43, 0.59], [4.75, 9.12, 2.89], [3.32, 6.4, 1.57], [11.29, 3.2, 1.33], [7.56, 0.82, 7.58], [3.64, 2.61, 5.74], [7.93, 10.19, 2.25], [0.41, 2.08, 4.24], [3.82, 4.96, 10.33], [0.7, 0.25, 10.98], [7.46, 8.76, 8.97], [8.58, 1.46, 11.14], [8.24, 6.67, 6.78], [0.38, 7.18, 2.14], [6.18, 9.6, 6.3], [3.45, 9.21, 7.86], [9.31, 4.69, 8.86], [9.29, 5.07, 3.89]], "O": [[7.02, 2.51, 0.41], [7.9, 4.35, 10.08], [1.04, 0.39, 3.92], [3.05, 1.79, 7.33], [7.58, 6.96, 8.83], [5.75, 8.92, 4.68], [7.86, 1.32, 9.43], [4.46, 10.32, 6.67], [4.11, 1.78, 1.42], [6.57, 1.93, 3.05], [4.7, 5.48, 8.82], [3.21, 4.56, 1.13], [8.74, 6.56, 5.01], [10.58, 2.12, 2.74], [9.28, 0.49, 7.22], [8.86, 10.49, 3.64], [0.62, 2.26, 11.46], [7.87, 8.64, 6.87], [3.17, 9.88, 3.44], [3.24, 7.47, 7.22], [4.36, 9.32, 1.1], [5.54, 8.39, 7.86], [6.9, 11.32, 5.72], [2.06, 5.37, 10.04], [9.52, 3.04, 0.15], [3.84, 9.49, 9.65], [2.55, 0.58, 10.16], [4.32, 3.64, 3.72], [6.31, 4.63, 1.68], [1.84, 6.36, 2.96], [9.01, 4.34, 2.16], [2.0, 3.0, 4.98], [10.57, 4.07, 4.57], [0.26, 9.96, 10.61], [4.42, 7.24, 2.88], [7.78, 0.24, 1.02], [4.15, 3.12, 10.32], [0.23, 5.03, 1.08], [7.37, 4.26, 4.49], [1.92, 7.19, 0.62], [9.12, 9.11, 9.65], [0.39, 0.91, 8.87], [11.27, 1.79, 5.94], [5.99, 10.9, 2.83], [6.28, 6.17, 6.36], [8.0, 6.29, 0.37], [4.75, 3.97, 6.35], [1.99, 10.33, 7.69], [6.8, 10.58, 8.21], [10.36, 6.49, 3.05], [1.42, 2.93, 2.53], [9.98, 3.06, 8.4], [6.87, 2.31, 6.78], [10.16, 0.47, 11.19], [4.45, 1.15, 4.93], [8.94, 9.12, 0.92], [10.98, 7.39, 0.25], [9.82, 6.28, 7.65], [8.05, 4.71, 7.26], [10.64, 5.31, 9.95], [1.43, 11.35, 1.17], [5.31, 0.27, 11.21], [0.52, 8.97, 2.6], [6.78, 8.55, 2.22], [6.53, 8.9, 10.72], [4.47, 6.4, 11.45]]}}, "density": {"method": "The volume that VASP's r²SCAN+rVV10 gave after the learned potential's quench.", "known_error": "It was 4% from the measured density (root mean square) in 45 oxide glasses and dense films.", "g_per_cm3": 4.09}, "thermal_conductivity": {"method": "Calculated by the harmonic theory of Allen and Feldman, in r²SCAN+rVV10 without spin, by our plane-wave PAW DFT code. That relaxed the cell's atoms again at its volume, to 0.003 eV/Å, and found its force constants by perturbation theory, at 500 eV and Γ. They were interpolated to 4×4×4 wavevectors, with the long-ranged forces of the Born charges. A mode's diffusivity sums its couplings to the others by the heat flux, and we gave that sum's delta function a Gaussian's standard deviation of 1.1 meV, which is four spacings of the lower half of the modes. The modes have Bose–Einstein statistics, and the structure is frozen at every temperature. Anharmonicity, the long free paths of sound waves, any electrons' heat and a film's interfaces are left out.", "known_error": "It usually reads low, and it failed its check on films. For about 55 bulk oxide glasses at room temperature, it gave a median 0.8 of the measured value, and 0.65 to 1.1 for eight in ten. About a quarter of those were measured as diffusivities, which we multiplied by our own heat capacities. For 19 oxide and nitride films the median was 0.8 too, but that range was 0.5 to 1.6, and it predicted the changes between one laboratory's films no better than assuming none. In–Zn and In–Ga–Zn oxides read 0.45 to 0.75, and no oxide of Hf or Zr could be checked. Other temperatures are nearly unchecked, and the cold values can be much lower still, as Si₃N₄'s was at 100 K.", "at_300_k_w_per_m_k": 0.602, "along_x_y_and_z_at_300_k_w_per_m_k": [0.56, 0.583, 0.663], "by_temperature_w_per_m_k": {"100 K": 0.32, "150 K": 0.426, "200 K": 0.502, "250 K": 0.559, "300 K": 0.602, "400 K": 0.66, "500 K": 0.695, "600 K": 0.717}}, "dielectric_response": {"method": "Perturbation theory in r²SCAN+rVV10 by our DFT code, on a shifted 2×2×2 mesh, with the ions' part from the harmonic modes at Γ. One soft mode can dominate that part in a cell.", "known_error": "These weren't themselves checked against measurements. In 356 oxide cells both constants were a median 2% above those of a method in VASP, whose static constant erred by about 25% against measured oxides. That one was 1.6 to 1.8 times too high for five of nine films with much La or Zr, and only 0.4 to 0.6 of the four highest measured constants, those of Nb₂O₅, SrTa₂O₆, LaLuO₃ and a bismuth borate.", "electronic_dielectric_constant": 3.57, "static_dielectric_constant": 11.3, "mean_born_charges_e": {"Ga": 3.24, "Nb": 5.35, "O": -2.15}}, "run_times": ["r²SCAN+rVV10 relaxation, perturbation theory with a field and Allen–Feldman sums in our DFT code (98 atoms): 588 s on 16 vCPUs (AMD EPYC)."]}